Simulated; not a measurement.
{"formula": "BaSr2Al2Sn2", "space_group": "Immm", "property": "Mössbauer parameters", "of": {"nucleus": "119Sn"}, "method": {"name": "r²SCAN", "program": "dft", "known_error": "In our tests its isomer shifts missed 27 measured ones by 0.12 mm/s on average, and its splittings were typically a quarter off, and too large for tin(II)."}, "notes": ["The parameters are for atoms at rest. Velocities are for the γ ray of 23.87 keV. The splitting has the sign of eQVzz, for the excited level's tabulated quadrupole moment Q of −132 mb (Stone, IAEA, INDC(NDS)-0833, 2021).", "The isomer shift is against CaSnO₃ or SnO₂, from the density at the nucleus by a straight line that is fitted to the measured shifts of 27 sites. How well it ranks similar crystals hasn't been tested.", "Spin–orbit coupling is left out, which can move the gradients at and beside Sn. In our tests it moved some heavy elements' by next to nothing, and Bi's in Bi₂Se₃ by over half."], "values": {"sites": {"Sn": {"isomer_shift_mm_per_s": 1.83, "quadrupole_splitting_mm_per_s": -0.47, "Vzz_1e21_V_per_m2": 5.24, "asymmetry": 0.73, "Vzz_axis": "along a"}}}, "structure": {"cell": {"a": 4.537, "b": 5.131, "c": 19.993}, "sites": [["Ba", "2a", 0, 0, 0], ["Sr", "4j", 0.5, 0, 0.1829], ["Al", "4i", 0, 0, 0.4357], ["Sn", "4j", 0.5, 0, 0.3578]], "relaxed_in": "r²SCAN", "starting_structure": "a calculated one from the Open Quantum Materials Database"}, "ground_state": {"method": "r²SCAN", "program": "dft", "energy_above_hull_meV_per_atom": 0, "magnetic_order": "none"}, "notes_on_the_results": {"notes": ["By Löwdin's projections, Sn's valence shell holds 1.28 s and 3.16 p electrons, of which the p orbital along the axis of Vzz holds 0.93 electrons, and the two across it 1.11 each on average. These counts move charge from anions to cations, so they compare only between sites with like neighbours, and to about 0.03 electron. In our tests an imbalance of under 0.2 electron followed the gradient poorly. In a few test crystals an s electron was worth about +3.6 mm/s of shift, and a p electron −0.4."]}, "run_times": {"this_property": ["r²SCAN single point with electric field gradients, 2 runs (7 atoms): 11 s (784 k-points) and 13 s (1,728 k-points) on 16 vCPUs (AMD EPYC).", "r²SCAN single point (7 atoms, 384 k-points): 25 s on 4 vCPUs (AMD EPYC).", "Together these used 8.1 vCPU-minutes."]}}